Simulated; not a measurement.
{"formula": "CePdSb2", "space_group": "P4/nmm", "property": "Mössbauer parameters", "of": {"nucleus": "121Sb"}, "method": {"name": "r²SCAN", "program": "dft", "known_error": "These runs use the DFT code's usual PAW data, as the ground state did."}, "notes": ["The parameters are for atoms at rest. Velocities are for the γ ray of 37.13 keV. The coupling is eQVzz, for the ground level's tabulated quadrupole moment Q of −543 mb (Stone, IAEA, INDC(NDS)-0833, 2021). A site's number counts its element's sites in the structure's order.", "The hyperfine field rests on the calculated magnetic order, leaves out its orbital and dipolar parts, and isn't given as a value. At Sb in Pd₂MnSb it was 15% too large (Phys. Rev. C 13, OSTI 7362589).", "Spin–orbit coupling is left out, which can move the gradients at and beside Ce and Sb. In our tests it moved some heavy elements' by next to nothing, and Bi's in Bi₂Se₃ by over half.", "The gradients are those of the magnetic state, whose order, uneven filling of the orbitals or slight distortion can give a site a gradient or an asymmetry that the structure's symmetry forbids.", "The remaining notes are on the crystal's structure and ground state.", "r²SCAN leaves the 4f electron of trivalent Ce at the Fermi level, which can make an insulator a metal. A partly filled 4f shell has several states in r²SCAN, and a calculation can end in one that is up to 0.1 eV per atom above the lowest.", "r²SCAN can give a metal moments that are too large, or that the real one lacks, and can choose the wrong order."], "values": {"sites": {"Sb1": {"isomer_shift_mm_per_s": -1.21, "quadrupole_coupling_mm_per_s": 17.02, "Vzz_1e21_V_per_m2": -38.8, "asymmetry": 0.02, "Vzz_axis": "along c", "contact_hyperfine_field_T": null}, "Sb2": {"isomer_shift_mm_per_s": 0.96, "quadrupole_coupling_mm_per_s": -5.62, "Vzz_1e21_V_per_m2": 12.8, "asymmetry": 0.03, "Vzz_axis": "along c", "contact_hyperfine_field_T": null}}, "mean_isomer_shift_mm_per_s": -0.13}, "structure": {"origin_choice": 2, "cell": {"a": 4.476, "c": 9.96}, "sites": [["Ce", "2c", 0.25, 0.25, 0.2474], ["Pd", "2a", 0.75, 0.25, 0], ["Sb", "2b", 0.75, 0.25, 0.5], ["Sb", "2c", 0.25, 0.25, 0.8483]], "relaxed_in": "r²SCAN", "starting_structure": "a calculated one from the Materials Project"}, "ground_state": {"method": "r²SCAN", "program": "dft", "energy_above_hull_meV_per_atom": 0, "magnetic_order": "antiferromagnetic"}, "notes_on_the_results": {"notes": ["At Sb1 the calculation gives a contact hyperfine field of size 1.6 T.", "At Sb2 the calculation gives a contact hyperfine field of size 0.3 T.", "By Löwdin's projections in the DFT code, Sb1's valence shell holds 1.68 s and 3.37 p electrons, of which the p orbital along the axis of Vzz holds 1.36 electrons, and the two across it 1.00 each on average; Sb2's valence shell holds 1.55 s and 3.56 p electrons, of which the p orbital along the axis of Vzz holds 1.13 electrons, and the two across it 1.22 each on average. These counts move charge from anions to cations, so they compare only between sites with like neighbours, and to about 0.03 electron. In our tests such counts followed large changes of a gradient, but not always those of about 10%. In a few test crystals an s electron was worth about −19 mm/s of shift, and a p electron +1.", "The isomer shift is against InSb, from the density at the nucleus by a straight line that is fitted to the measured shifts of 16 sites. How well it ranks similar crystals hasn't been tested."]}, "run_times": {"this_property": ["r²SCAN single point with electric field gradients, 3 runs (16 atoms, 448 k-points, spin-polarised): 1.9 to 3.7 min each on 16 vCPUs (Intel Xeon), summing to 7.6 min.", "r²SCAN search for the lowest filling of the orbitals with electric field gradients (16 atoms, 448 k-points, spin-polarised): 22 min on 16 vCPUs (Intel Xeon).", "r²SCAN single point with electric field gradients on a coarser k-mesh as a check (16 atoms, 216 k-points, spin-polarised): 71 s on 16 vCPUs (Intel Xeon).", "r²SCAN single point (16 atoms, 216 k-points, spin-polarised): 2.3 min on 16 vCPUs (AMD EPYC).", "Together these used 8.9 vCPU-hours."]}}